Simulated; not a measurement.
{"formula": "Hf4SnGe", "space_group": "P4/mcc", "property": "optical response and colour of a metal", "method": {"name": "r²SCAN", "program": "dft", "known_error": "In our tests on 21 metals, its reflectance near 633 nm missed the measured one by 4 percentage points in the median, but by 19 to 28 in copper, TiN and AuAl₂, and in an earlier test by 38 in VN."}, "notes": ["The spectrum is that of independent particles, without local fields or spin–orbit coupling. The free electrons' damping isn't calculated, but taken as 0.1 eV. The transitions between bands are smeared by 0.1 eV, and their lifetimes, which would smooth peaks and dips, are left out.", "A reflectance is a flat surface's at normal incidence, and the colour is that of its mirror reflection in daylight. They and ε are means over polarisations. The film is free-standing and has that mean ε, and the sunlight is AM1.5G. The sphere is far smaller than the wavelength, and a value for a range is a mean over photon energy.", "The lowest plasmon is taken as the first energy at which ε₁ rises through zero with an ε₂ under 2, or under 5 if that zero is sharp. The strongest peak of energy loss can lie far higher. Over 8 eV ε₁ often grazes zero, so the plasmon can be many eV wide, and another zero could have counted. Its energy hasn't been tested against measurement."], "values": {"unscreened_plasma_energy_of_free_electrons_eV": 3.43, "least_unscreened_plasma_energy_over_polarisations_eV": 2.59, "polarisation_of_plasmon_and_onset": "along c", "lowest_plasmon_eV": 16.75, "interband_onset_eV": null, "reflectance_percent": {"450 nm": 46, "550 nm": 45, "633 nm": 46, "650 nm": 46}, "permittivity_at_633_nm": {"ε1": 5.3, "ε2": 15}, "interband_ε2": {"0.5 eV": 36, "0.75 eV": 28, "1 eV": 22, "1.25 eV": 22, "1.5 eV": 19, "2 eV": 15, "3 eV": 15, "5 eV": 9.1}, "colour_CIELAB": {"L*": 73, "a*": 1, "b*": 0, "C*": 1}, "sunlight_absorbed_by_an_opaque_piece_percent": 48, "daylight_through_a_10_nm_film_percent": 28, "width_of_hyperbolic_range_eV": 0.0, "absorption_of_a_small_sphere_in_water_um2_per_um3": {"400 to 700 nm": 14, "700 to 1350 nm": 5.8}, "mean_interband_ε2_from_800_to_2500_nm": 24}, "structure": {"cell": {"a": 6.73, "c": 5.466}, "sites": [["Hf", "8m", 0.1625, 0.3571, 0], ["Sn", "2a", 0, 0, 0.25], ["Ge", "2c", 0.5, 0.5, 0.25]], "relaxed_in": "r²SCAN", "starting_structure": "a calculated one from the Alexandria database"}, "ground_state": {"method": "r²SCAN", "program": "dft", "energy_above_hull_meV_per_atom": 52, "magnetic_order": "none"}, "notes_on_the_results": {"notes": ["The free electrons' plasma energy is 3.43 eV (2.6 across c and 4.7 along c). The plasmon is given for light polarised along c, where the crystal conducts best. That polarisation's ε₁ first rises through zero at 2.10 eV, but with an ε₂ of 12 that is too damped to count as a plasmon. The lowest zero that is sharp, or has little loss, is the plasmon at 16.75 eV.", "Up to 8 eV, the mean ε₂ of the transitions between bands has a local peak of 13 at 6.4 eV. For light polarised along c, the ε₂ of the transitions between bands is already over 1 at 0.3 eV, the lowest energy that is looked at, so no onset is given. A clear window, in which it stays under 1 just above the plasmon, is looked for only where the plasmon lies under 5 eV.", "At 633 nm, by axis, ε is 8.4 + 16i across c and −0.83 + 13i along c. Depending on the polarisation, it reflects 45% across c and 47% along c, a contrast of 2 points.", "The absorption of a small sphere of it in water has no strong, clear peak between 0.5 and 5 eV, but rises to 42 μm² per μm³ by 5 eV. The sphere's plasmon needs ε₁ near −3.5 and a small ε₂.", "From 0.46 eV to 2.10 eV, ε₁ is negative for one polarisation and positive for another, and that is the widest of several such stretches. But to count as hyperbolic it has to be larger in size than ε₂ in both, and no such range is 0.05 eV wide. Within that stretch it comes nearest at 1.05 eV, where ε is 12 + 24i across c and −19 + 21i along c."]}, "run_times": {"this_property": ["r²SCAN single point with independent-particle optics (12 atoms, 250 k-points, 245 bands, k·p interpolation between the k-points): 4.2 min on 4 vCPUs (Intel Xeon)."]}}